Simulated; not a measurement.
{"formula": "Mg2Pd3O8", "space_group": "C2/m", "property": "large polarons", "method": {"name": "r²SCAN, by Fröhlich's model and Feynman's solution of it, from the band masses, the Born charges and the vibrations at Γ", "program": "dft", "known_error": "In our tests on six simple semiconductors and halides, the electrons' coupling lay within 20% of the value that follows from measurements in five (listed by Devreese, arXiv:cond-mat/0004497) and was half of it in CuCl (whose measured phonon we took from memory), and holes, edges of d or f bands and compounds of Pb, Bi or Po weren't tested."}, "notes": ["Masses are in electron masses, at the polar phonons' energy from each band edge, and α is the Fröhlich coupling. The model leaves out short-range forces, which can trap a carrier whatever its α.", "Here k is in the reciprocal vectors of the cell that is given.", "The remaining notes are on the crystal's structure and ground state.", "In our tests on compounds of Rh, Ir, Pd, Pt or Au with oxygen or a halogen, the gap in r²SCAN was typically 30 to 50% narrower than HSE06's, which may itself be too wide."], "caution": "Some of these results are doubtful; see the notes after them.", "structure": {"cell": {"a": 9.783, "b": 5.93, "c": 5.168, "beta": 101.35}, "sites": [["Mg", "4i", 0.294, 0, 0.9124], ["Pd", "2a", 0, 0, 0], ["Pd", "4h", 0, 0.252, 0.5], ["O", "4i", 0.1061, 0, 0.3696], ["O", "4i", 0.3928, 0, 0.6151], ["O", "8j", 0.122, 0.228, 0.8628]], "relaxed_in": "r²SCAN", "starting_structure": "a calculated one from the Alexandria database"}, "values": {"electron_frohlich_coupling": null, "electron_polaron_binding_meV": null, "electron_polaron_mass_m_e": null, "hole_frohlich_coupling": 1.37, "hole_polaron_binding_meV": 92, "hole_polaron_mass_m_e": 3.4, "mean_longitudinal_polar_phonon_meV": 66}, "ground_state": {"method": "r²SCAN", "program": "dft", "energy_above_hull_meV_per_atom": 32, "magnetic_order": "none"}, "notes_on_the_results": {"notes": ["ε∞ is 6.78 and ε₀ is 10.7, and 1/ε∞ − 1/ε₀, as a mean over directions, is 0.0559. The longitudinal polar modes that screen most lie between 36 and 87 meV.", "Electrons, at a point near k = (0.28, 0.45, 0.3): the conductivity mass is 1.1, and α uses ⟨√m⟩² = 1.1. Summed over the polar modes, α is 0.84, and with a mean phonon of 67 meV the length √(ħ/2mω) is 7.1 Å. The polaron is bound by 57.1 meV, and its mass is 1.3. None of these numbers for the electrons counts as a value, since in r²SCAN another valley at a point near k = (0.51, 0, −0.4), or a flat stretch of the band, lies within 0.05 eV of their edge, and the model leaves that out.", "Holes, at the zone-boundary point k = (1, 0, 0): the conductivity mass is 2.6, and α uses ⟨√m⟩² = 2.8. Summed over the polar modes, α is 1.37, and with a mean phonon of 66 meV the length √(ħ/2mω) is 4.6 Å. The polaron is bound by 92.4 meV, and its mass is 3.4. So heavy a carrier, with so short a length, may really be a small polaron, which this model doesn't describe. Another valley at a point near k = (1.14, 0, −0.39), 0.08 eV further from the gap, is left out.", "With so narrow a calculated gap, ε∞ and a light band's mass can be far off, and the polarons' values with them."]}, "run_times": {"this_property": ["r²SCAN DFPT Γ-point phonons, permittivity and Born charges with their ground state (13 atoms, 120 k-points, further k-points of its own for the field's response): 41 s on 16 vCPUs (AMD EPYC).", "r²SCAN single point with band energies, 2 runs (13 atoms, 72 k-points): 7 s (bands at 393 k-points) and 7 s (bands at 105 k-points) on 16 vCPUs (AMD EPYC).", "r²SCAN single point with band energies, 6 runs (13 atoms, 72 k-points): from 8 s (bands at 1 k-point) to 12 s (bands at 11 k-points) on 4 vCPUs (Intel Xeon), summing to 61 s.", "Together these used 19 vCPU-minutes."]}}